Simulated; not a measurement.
{"formula": "Hf2RhIn", "space_group": "P4/mmm", "property": "magnetic moments under pressure", "method": {"name": "r²SCAN, from cells of slightly less and more volume with the shape and atoms relaxed, at 0 K", "program": "dft", "known_error": "In our tests of r²SCAN on three strongly magnetic metals, the net moment's fall with pressure was within 12% of the measured one in two of them, but three times too small in YFe₂, and in 29 crystals whose d ln m/d ln V was 1 or more, another meta-GGA found no magnetic order in half, and typically differed by a factor of two in the rest."}, "notes": ["The values leave out spin–orbit coupling."], "caution": "The crystal's structure or ground state is in some doubt; see the notes after the results.", "structure": {"cell": {"a": 3.057, "c": 8.271}, "sites": [["Hf", "2g", 0, 0, 0.2179], ["Rh", "1c", 0.5, 0.5, 0], ["In", "1d", 0.5, 0.5, 0.5]], "relaxed_in": "r²SCAN", "starting_structure": "a calculated one from the Alexandria database"}, "values": {"log_moment_slope_with_log_volume": 2.71, "hydrostatic_bulk_modulus_GPa": 129}, "ground_state": {"method": "r²SCAN", "program": "dft", "energy_above_hull_meV_per_atom": 104, "magnetic_order": "antiferromagnetic"}, "notes_on_the_results": {"notes": ["With 2% less and more volume (steps of 0.02 in ln V), and the shape and atoms relaxed, in the same magnetic order, the pressure changes by +2.70 and −2.46 GPa, which is a bulk modulus of 129 GPa. Each 1% of volume changes a by 0.31% and c by 0.38%.", "The integral of the spin density's size, which is 0.21 μB per atom, changes by −5.17% when squeezed and by +5.66% when stretched, so d ln m/d ln V is 2.71.", "The remaining notes are on the crystal's structure and ground state.", "DFT often gives a metal weak moments that the real one lacks, so this one's may not be real."]}, "run_times": {"this_property": ["r²SCAN relaxation in a fixed cell, 7 runs (8 atoms, 576 k-points, spin-polarised): from 12 s (1 step) to 25 s (3 steps) on 16 vCPUs (Intel Xeon), summing to 2.3 min."]}}